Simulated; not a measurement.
{"material": "amorphous SiO₂/largely crystalline HfO₂ with an oxide layer of 75% Po and 25% Ta", "family": "dipole layers between amorphous silica and largely crystalline hafnia", "design": {"dopant": "Po", "codopant": "Ta", "share": 25}, "added_cations_1e14_per_cm2": {"Po": 5.44, "Ta": 1.81}, "method": "Learned potentials made this structure. NEP89 quenched the two films, and PET-MAD relaxed them, and then, with every mass set to 25 u, melted the middle of the stack at 5000 K, held it at 3200 K for 4.5 ps, cooled it to 1400 K in 9 ps and then to 100 K, and relaxed it. r²SCAN at 500 eV (PAW, Γ point, dipole correction) then relaxed it for up to 12 steps, towards 0.12 eV/Å. Atoms tagged 0 stayed where the potentials put them, and those tagged 2 moved as one body. The undoped stacks' and crystalline oxides' values were calculated beforehand in the DFT code, with the same PAW files. A threshold shift is the vacuum step of a blank, which is the same stack with a layer of HfO₂, less this stack's.", "check_against_measurements": "This method missed its check: for six elements, differences between mean shifts were 0.32 V off, where 0.25 was allowed and predicting no change gives 0.44. That supports a large change's direction, and not its size. The other quantities are unchecked. No measured shift was compared for Po.", "limits": "There is no silicon channel, gate metal or fixed charge, and the layer was put at the interface by hand. The potentials have no explicit long-range electrostatics. PET-MAD's energies favour large dipoles more than r²SCAN's do, so it probably exaggerates differences between layers. The slab's free faces can set its gap. The melt's height is fixed by an assumed volume for each oxide, which the added thickness mostly repeats.", "note": "This is one small glass. Its step scatters from glass to glass by 0.6 to 1.2 V, depending on the layer, so only the mean of many is a prediction. A state's shares are as the DFT code divides it among the atoms, and another division would give other shares.", "zero_of_the_shifts": "The blank only adds HfO₂ to HfO₂, which should shift nothing, yet its vacuum step lies 0.26 ± 0.05 V from that of the stack with no layer, for an unknown cause. So the zero of these shifts is unsure by about that much, and those from the blank were mostly more negative than the measured ones.", "threshold_shift_of_all_cells_V": {"mean": -0.857, "standard_error": 0.063, "cells": 126, "mean_from_the_stack_with_no_layer": -0.587}, "r2SCAN": {"vacuum_step_hafnia_less_silica_eV": -0.826, "slab_gap_eV": 2.803, "highest_filled_state_shares": {"O": 0.95, "Si": 0.0, "Hf": 0.05, "Po": 0.0, "Ta": 0.0}, "lowest_empty_state_shares": {"O": 0.45, "Si": 0.01, "Hf": 0.02, "Po": 0.51, "Ta": 0.0}, "threshold_shift_V": -0.759, "largest_force_left_eV_per_angstrom": 0.102, "dopants": {"Po": {"effective_coordination_number": 3.88, "oxygen_bond_angstrom": 2.101, "share_of_its_oxygens_on_Si": 0.3, "share_of_its_oxygens_on_Hf": 0.55}, "Ta": {"effective_coordination_number": 5.04, "oxygen_bond_angstrom": 1.942, "share_of_its_oxygens_on_Si": 0.36, "share_of_its_oxygens_on_Hf": 0.55}}, "Si_O_Si_bridges": 42, "oxygens_on_one_Si": 12, "O_O_bonds": 0}, "structure_from_the_learned_potentials": {"cell_angstrom": [10.5, 10.5, 30.0], "elements": "O O Si O O O O Si O O O Si O O O Si O Si Si O O O O O O O Si O Si Si O O O Si O O Si O Si O Si O O O O Si O O Si O Si O O O O Si O O Si O O Si Si O O Si Si O Si Si O O O Hf O Hf O Hf Hf Hf Hf Hf O O O O O Hf O O O O O O O Hf O Hf O Hf O Hf O O Hf O Hf O Hf O O O Hf O O O O Hf O O O O O Hf O Hf Hf O O O Hf O Hf O O O O Hf O Hf O O O O O Po Po O Ta Po O O O O O O O O Ta Po Po O O Po O O O O O", "tags": "0111011001111001111101001101100101010000011001100000110001111011000011011112221212222212111212112221222111221211112221221212112112111111222221211111111111111111111111111", "positions_angstrom": [[8.967, 6.445, 8.409], [9.471, 9.461, 15.139], [1.672, 2.983, 11.916], [5.155, 6.758, 9.917], [9.405, 0.626, 8.295], [7.783, 6.621, 13.278], [9.259, 4.971, 10.556], [9.169, 3.607, 6.54], [5.308, 5.463, 5.581], [2.073, 7.163, 18.968], [8.819, 8.724, 12.184], [7.623, 7.626, 12.021], [3.426, 7.744, 11.459], [7.286, 8.563, 8.172], [1.901, 3.538, 7.822], [2.435, 0.56, 13.59], [8.004, 3.622, 12.551], [2.041, 4.314, 9.204], [8.828, 1.007, 9.789], [2.61, 9.713, 9.941], [4.008, 9.13, 7.661], [3.618, 4.75, 9.424], [6.119, 5.39, 8.014], [0.86, 5.498, 9.082], [5.455, 1.306, 11.62], [9.795, 0.285, 10.891], [3.455, 10.267, 8.657], [6.953, 5.141, 15.254], [2.469, 9.044, 11.399], [6.698, 5.622, 6.462], [3.082, 10.198, 5.499], [7.273, 0.516, 9.83], [2.336, 0.606, 7.833], [9.947, 9.211, 11.105], [7.866, 4.524, 6.115], [0.172, 3.525, 12.216], [9.377, 0.523, 6.668], [7.292, 7.122, 6.106], [1.704, 3.716, 6.219], [3.676, 7.601, 5.366], [1.979, 0.696, 6.238], [0.889, 8.742, 11.678], [6.037, 7.96, 12.254], [3.804, 6.419, 7.546], [4.608, 0.813, 9.18], [2.705, 4.734, 15.963], [8.904, 2.511, 10.331], [8.884, 2.026, 6.215], [8.414, 7.812, 9.083], [9.402, 3.874, 8.125], [4.685, 5.792, 8.737], [0.396, 0.261, 6.09], [1.756, 3.164, 10.298], [4.079, 1.596, 20.384], [2.661, 4.949, 5.656], [9.754, 5.168, 9.03], [0.123, 4.007, 5.857], [3.058, 3.654, 12.476], [9.211, 3.63, 11.484], [9.247, 4.356, 18.929], [7.683, 7.28, 10.448], [7.172, 8.71, 6.538], [6.415, 6.081, 14.06], [5.853, 2.767, 13.913], [8.358, 9.813, 6.169], [4.127, 9.036, 6.045], [3.829, 6.07, 5.963], [2.122, 2.226, 5.662], [4.982, 7.914, 11.018], [5.712, 0.426, 10.314], [5.762, 9.239, 5.872], [9.701, 8.62, 9.608], [9.457, 1.76, 18.714], [7.865, 3.382, 14.608], [0.33, 4.404, 21.013], [3.872, 9.392, 23.099], [0.37, 5.51, 24.579], [2.119, 1.555, 24.203], [7.445, 8.298, 19.13], [7.367, 4.148, 23.109], [3.724, 3.154, 19.157], [2.12, 6.807, 24.208], [9.11, 5.558, 22.628], [7.372, 7.956, 24.634], [9.108, 0.307, 22.616], [0.37, 7.953, 24.63], [3.786, 9.647, 20.98], [0.369, 4.144, 23.105], [5.599, 7.245, 14.918], [9.111, 9.564, 18.998], [4.042, 8.235, 17.183], [5.623, 8.277, 22.819], [6.58, 2.687, 16.205], [2.119, 5.557, 22.624], [5.916, 6.654, 18.546], [3.684, 8.438, 19.234], [7.367, 2.703, 24.632], [7.369, 9.394, 23.1], [9.116, 3.031, 22.816], [9.058, 5.762, 20.482], [9.119, 8.277, 22.816], [0.368, 9.393, 23.101], [7.364, 0.261, 24.574], [0.328, 6.899, 20.723], [0.343, 8.297, 19.195], [0.29, 1.657, 20.872], [9.115, 1.557, 24.202], [5.618, 3.031, 22.818], [2.084, 0.518, 20.489], [5.621, 5.56, 22.626], [0.354, 9.632, 20.902], [5.594, 9.405, 19.132], [0.423, 3.102, 19.468], [3.829, 5.535, 16.882], [3.871, 0.258, 24.573], [2.121, 3.028, 22.813], [0.37, 2.701, 24.625], [9.103, 0.468, 20.425], [5.617, 0.308, 22.614], [3.87, 7.952, 24.63], [7.985, 0.339, 16.849], [2.12, 8.278, 22.815], [7.226, 1.495, 19.982], [5.621, 6.807, 24.212], [7.417, 4.447, 20.999], [5.653, 0.32, 20.536], [5.618, 1.554, 24.203], [2.073, 4.413, 19.118], [3.867, 4.392, 20.975], [0.362, 0.26, 24.572], [5.701, 5.526, 20.435], [9.059, 3.188, 16.513], [2.164, 5.84, 20.518], [7.429, 9.64, 20.965], [3.674, 3.742, 15.179], [4.024, 6.886, 20.515], [7.366, 5.511, 24.59], [9.118, 6.808, 24.212], [3.866, 2.7, 24.632], [3.87, 4.144, 23.106], [2.117, 0.305, 22.62], [5.566, 4.037, 19.036], [3.87, 5.51, 24.581], [1.633, 1.478, 12.524], [9.633, 4.569, 14.491], [6.989, 9.642, 15.481], [10.308, 5.041, 16.262], [1.68, 5.864, 15.322], [5.176, 6.895, 16.805], [5.139, 3.449, 12.144], [3.557, 1.283, 14.408], [5.376, 0.241, 15.852], [2.071, 9.672, 19.015], [5.32, 9.344, 10.374], [0.637, 8.363, 17.004], [4.154, 2.294, 17.384], [5.421, 5.37, 13.006], [6.896, 8.251, 16.982], [4.786, 2.159, 15.647], [0.737, 8.455, 15.071], [7.66, 2.944, 18.29], [9.137, 7.08, 18.838], [1.984, 1.912, 19.022], [9.785, 0.945, 16.068], [7.311, 6.941, 20.624], [8.785, 1.517, 14.453], [1.45, 3.803, 16.632], [1.39, 10.419, 14.715], [3.008, 9.852, 12.687]]}, "structure_after_r2SCAN": {"cell_angstrom": [10.5, 10.5, 30.0], "elements": "O O Si O O O O Si O O O Si O O O Si O Si Si O O O O O O O Si O Si Si O O O Si O O Si O Si O Si O O O O Si O O Si O Si O O O O Si O O Si O O Si Si O O Si Si O Si Si O O O Hf O Hf O Hf Hf Hf Hf Hf O O O O O Hf O O O O O O O Hf O Hf O Hf O Hf O O Hf O Hf O Hf O O O Hf O O O O Hf O O O O O Hf O Hf Hf O O O Hf O Hf O O O O Hf O Hf O O O O O Po Po O Ta Po O O O O O O O O Ta Po Po O O Po O O O O O", "tags": "0111011001111001111101001101100101010000011001100000110001111011000011011112221212222212111212112221222111221211112221221212112112111111222221211111111111111111111111111", "positions_angstrom": [[8.967, 6.445, 8.409], [9.499, 9.49, 15.113], [1.679, 2.979, 11.929], [5.176, 6.755, 9.911], [9.405, 0.626, 8.295], [7.792, 6.617, 13.273], [9.278, 4.968, 10.564], [9.169, 3.607, 6.54], [5.308, 5.463, 5.581], [2.184, 7.019, 18.885], [8.835, 8.716, 12.181], [7.64, 7.622, 12.015], [3.438, 7.723, 11.428], [7.286, 8.563, 8.172], [1.901, 3.538, 7.822], [2.492, 0.538, 13.582], [8.051, 3.674, 12.609], [2.036, 4.311, 9.208], [8.838, 1.014, 9.793], [2.607, 9.694, 9.925], [4.008, 9.13, 7.661], [3.616, 4.748, 9.423], [6.119, 5.39, 8.014], [0.86, 5.498, 9.082], [5.473, 1.338, 11.603], [9.802, 0.276, 10.889], [3.455, 10.267, 8.657], [6.806, 5.232, 15.309], [2.474, 9.019, 11.376], [6.698, 5.622, 6.462], [3.082, 10.198, 5.499], [7.282, 0.527, 9.826], [2.336, 0.606, 7.833], [9.958, 9.203, 11.096], [7.866, 4.524, 6.115], [0.189, 3.542, 12.276], [9.377, 0.523, 6.668], [7.292, 7.122, 6.106], [1.704, 3.716, 6.219], [3.676, 7.601, 5.366], [1.979, 0.696, 6.238], [0.896, 8.717, 11.663], [6.054, 7.963, 12.242], [3.804, 6.419, 7.546], [4.608, 0.813, 9.18], [2.813, 4.64, 15.919], [8.924, 2.507, 10.378], [8.884, 2.026, 6.215], [8.414, 7.812, 9.083], [9.402, 3.874, 8.125], [4.685, 5.792, 8.737], [0.396, 0.261, 6.09], [1.723, 3.17, 10.307], [4.205, 1.428, 20.3], [2.661, 4.949, 5.656], [9.754, 5.168, 9.03], [0.123, 4.007, 5.857], [3.071, 3.664, 12.44], [9.234, 3.641, 11.517], [9.41, 4.264, 18.892], [7.695, 7.272, 10.447], [7.172, 8.71, 6.538], [6.384, 6.144, 14.016], [5.956, 2.757, 13.945], [8.358, 9.813, 6.169], [4.127, 9.036, 6.045], [3.829, 6.07, 5.963], [2.122, 2.226, 5.662], [4.996, 7.916, 11.005], [5.72, 0.437, 10.312], [5.762, 9.239, 5.872], [9.704, 8.616, 9.601], [9.579, 1.631, 18.674], [7.935, 3.467, 14.68], [0.474, 4.282, 20.96], [4.007, 9.244, 23.031], [0.505, 5.362, 24.511], [2.254, 1.407, 24.134], [7.584, 8.14, 19.057], [7.502, 4.0, 23.041], [3.798, 3.008, 19.129], [2.255, 6.659, 24.139], [9.245, 5.41, 22.559], [7.507, 7.807, 24.566], [9.243, 0.159, 22.548], [0.505, 7.805, 24.562], [3.918, 9.488, 20.902], [0.505, 3.996, 23.036], [5.615, 7.342, 14.847], [9.229, 9.429, 18.918], [4.273, 8.012, 17.153], [5.758, 8.129, 22.75], [6.642, 2.737, 16.294], [2.254, 5.409, 22.556], [6.218, 6.396, 18.428], [3.796, 8.292, 19.119], [7.502, 2.554, 24.564], [7.504, 9.245, 23.031], [9.251, 2.883, 22.747], [9.219, 5.64, 20.43], [9.254, 8.129, 22.747], [0.504, 9.244, 23.032], [7.499, 0.112, 24.505], [0.469, 6.786, 20.659], [0.471, 8.173, 19.116], [0.416, 1.525, 20.847], [9.25, 1.409, 24.133], [5.753, 2.883, 22.75], [2.208, 0.367, 20.433], [5.756, 5.411, 22.557], [0.475, 9.507, 20.814], [5.733, 9.208, 19.075], [0.519, 2.954, 19.434], [3.988, 5.373, 16.845], [4.006, 0.11, 24.504], [2.256, 2.88, 22.744], [0.505, 2.553, 24.556], [9.242, 0.321, 20.35], [5.752, 0.16, 22.546], [4.005, 7.804, 24.561], [8.009, 0.327, 16.868], [2.255, 8.13, 22.747], [7.29, 1.36, 19.866], [5.756, 6.658, 24.144], [7.562, 4.265, 20.873], [5.758, 0.127, 20.476], [5.753, 1.405, 24.134], [2.168, 4.284, 19.043], [4.0, 4.253, 20.892], [0.497, 0.112, 24.504], [5.847, 5.396, 20.375], [9.196, 3.154, 16.5], [2.285, 5.701, 20.447], [7.564, 9.521, 20.889], [3.762, 3.686, 15.065], [4.185, 6.726, 20.37], [7.502, 5.363, 24.521], [9.254, 6.66, 24.143], [4.002, 2.552, 24.563], [4.005, 3.996, 23.038], [2.252, 0.157, 22.551], [5.715, 3.826, 18.995], [4.005, 5.362, 24.513], [1.655, 1.481, 12.557], [9.582, 4.806, 14.626], [7.063, 9.606, 15.49], [10.477, 5.01, 16.367], [1.78, 5.816, 15.38], [5.403, 6.666, 16.714], [5.146, 3.432, 12.215], [3.686, 1.25, 14.31], [5.461, 0.22, 15.884], [2.203, 9.545, 18.934], [5.331, 9.353, 10.378], [0.678, 8.282, 16.933], [4.16, 2.268, 17.304], [5.431, 5.386, 12.965], [7.073, 8.152, 16.905], [4.879, 2.107, 15.615], [0.724, 8.486, 15.012], [7.644, 2.9, 18.397], [9.278, 6.935, 18.768], [2.096, 1.777, 18.985], [9.762, 1.033, 16.132], [7.445, 6.803, 20.586], [8.753, 1.57, 14.499], [1.552, 3.663, 16.528], [1.499, 10.384, 14.745], [3.018, 9.834, 12.649]]}, "run_times": ["melt and quench of 2 cells with the learned potential PET-MAD, 64 runs (169 atoms): 2,143 to 4,948 s each on 4 vCPUs (AMD EPYC, Intel Xeon).", "r²SCAN relaxation, 128 runs (169 atoms): 543 to 2,041 s each on 16 vCPUs (AMD EPYC, Intel Xeon).", "HSE06 single point, 4 runs (169 atoms): 779 to 1,603 s each on 16 vCPUs (AMD EPYC)."]}